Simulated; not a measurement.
{"material": "amorphous SiO₂/largely crystalline HfO₂ with an oxide layer of 75% Ta and 25% Al", "family": "dipole layers between amorphous silica and largely crystalline hafnia", "design": {"dopant": "Al", "codopant": "Ta", "share": 75}, "added_cations_1e14_per_cm2": {"Al": 1.81, "Ta": 5.44}, "method": "Learned potentials made this structure. NEP89 quenched the two films, and PET-MAD relaxed them, and then, with every mass set to 25 u, melted the middle of the stack at 5000 K, held it at 3200 K for 4.5 ps, cooled it to 1400 K in 9 ps and then to 100 K, and relaxed it. r²SCAN at 500 eV (PAW, Γ point, dipole correction) then relaxed it for up to 12 steps, towards 0.12 eV/Å. Atoms tagged 0 stayed where the potentials put them, and those tagged 2 moved as one body. The undoped stacks' and crystalline oxides' values were calculated beforehand in the DFT code, with the same PAW files. A threshold shift is the vacuum step of a blank, which is the same stack with a layer of HfO₂, less this stack's.", "check_against_measurements": "This method missed its check: for six elements, differences between mean shifts were 0.32 V off, where 0.25 was allowed and predicting no change gives 0.44. That supports a large change's direction, and not its size. The other quantities are unchecked. Measured with Al alone, in other stacks: +40 mV for each 10¹⁴/cm² (Suarez-Segovia et al., IEEE Electron Device Letters), and +0.12 V for 0.56 nm of its oxide (Zheng et al., IEEE Transactions on Electron Devices, 2022).", "limits": "There is no silicon channel, gate metal or fixed charge, and the layer was put at the interface by hand. The potentials have no explicit long-range electrostatics. PET-MAD's energies favour large dipoles more than r²SCAN's do, so it probably exaggerates differences between layers. The slab's free faces can set its gap. The melt's height is fixed by an assumed volume for each oxide, which the added thickness mostly repeats.", "note": "This is one small glass. Its step scatters from glass to glass by 0.6 to 1.2 V, depending on the layer, so only the mean of many is a prediction. A state's shares are as the DFT code divides it among the atoms, and another division would give other shares.", "zero_of_the_shifts": "The blank only adds HfO₂ to HfO₂, which should shift nothing, yet its vacuum step lies 0.26 ± 0.05 V from that of the stack with no layer, for an unknown cause. So the zero of these shifts is unsure by about that much, and those from the blank were mostly more negative than the measured ones.", "threshold_shift_of_all_cells_V": {"mean": 0.017, "standard_error": 0.079, "cells": 126, "mean_from_the_stack_with_no_layer": 0.278}, "r2SCAN": {"vacuum_step_hafnia_less_silica_eV": -0.788, "slab_gap_eV": 3.876, "highest_filled_state_shares": {"Si": 0.0, "O": 0.95, "Hf": 0.05, "Ta": 0.0, "Al": 0.0}, "lowest_empty_state_shares": {"Si": 0.0, "O": 0.35, "Hf": 0.09, "Ta": 0.55, "Al": 0.0}, "threshold_shift_V": -0.585, "largest_force_left_eV_per_angstrom": 0.097, "dopants": {"Al": {"effective_coordination_number": 3.8, "oxygen_bond_angstrom": 1.77, "share_of_its_oxygens_on_Si": 0.38, "share_of_its_oxygens_on_Hf": 0.25}, "Ta": {"effective_coordination_number": 4.55, "oxygen_bond_angstrom": 1.91, "share_of_its_oxygens_on_Si": 0.12, "share_of_its_oxygens_on_Hf": 0.64}}, "Si_O_Si_bridges": 45, "oxygens_on_one_Si": 6, "O_O_bonds": 0}, "structure_from_the_learned_potentials": {"cell_angstrom": [10.5, 10.5, 30.0], "elements": "Si Si Si O Si O Si O O O O Si Si Si Si O O Si O Si Si O O Si O Si O O Si O O Si O Si O Si Si O Si Si Si O O O O O O O O Si O O O O Si O O O O O O O O O O O O O O O O O O Hf Hf O O O O O O O O O Hf O O O O O O O O Hf O O O Hf O Hf O O Hf O Hf Hf Hf O O O Hf O O Hf Hf O O Hf O O Hf Hf O O O Hf Hf O O Hf Hf O Hf O O O O Hf Hf O O Hf O O O Ta O O Al Ta O O Ta O O O O O O O O Ta Al O O O Ta Ta O O", "tags": "10111100011101110101110110100110100001000111000001010100100100000101011121111211211122212221211122121122112222222211222211212111121121211212122111111111111111111111111111", "positions_angstrom": [[3.037, 6.937, 11.405], [4.583, 10.281, 6.405], [5.68, 5.898, 11.375], [10.026, 0.176, 12.398], [6.203, 0.406, 12.022], [8.413, 3.794, 10.378], [7.96, 3.932, 8.791], [3.571, 0.845, 5.647], [2.392, 4.998, 7.909], [1.589, 1.773, 13.138], [5.894, 6.742, 10.002], [8.651, 6.198, 11.981], [2.43, 1.911, 6.164], [3.361, 9.883, 11.182], [4.815, 2.896, 10.77], [3.059, 0.503, 10.054], [4.439, 0.126, 8.008], [1.838, 2.95, 12.055], [9.932, 1.533, 7.664], [9.374, 3.396, 11.635], [9.11, 10.235, 11.144], [4.429, 6.512, 12.191], [4.771, 2.489, 9.186], [1.024, 0.264, 13.015], [5.421, 4.35, 11.03], [3.667, 1.329, 8.81], [3.031, 6.013, 10.055], [2.744, 3.464, 5.736], [8.448, 7.494, 6.962], [9.294, 7.193, 13.067], [2.118, 9.956, 12.186], [3.612, 7.319, 6.692], [1.963, 4.339, 12.763], [7.721, 10.218, 6.224], [0.664, 5.128, 6.043], [2.115, 6.365, 8.741], [6.062, 6.389, 8.431], [8.525, 2.677, 12.828], [2.249, 4.91, 6.284], [8.604, 1.15, 8.517], [9.87, 1.815, 6.06], [3.278, 2.75, 11.305], [9.855, 8.932, 10.53], [8.804, 6.592, 10.447], [9.361, 3.34, 5.722], [0.924, 1.578, 5.595], [7.606, 2.42, 8.332], [9.434, 7.773, 8.24], [8.337, 8.736, 5.922], [9.893, 7.54, 9.717], [4.711, 6.505, 7.57], [3.278, 8.373, 10.672], [7.852, 10.403, 7.836], [5.912, 1.848, 11.345], [9.651, 4.77, 6.466], [9.295, 4.494, 8.039], [0.744, 6.703, 9.548], [6.132, 10.405, 5.878], [3.072, 6.178, 5.636], [9.718, 4.94, 12.29], [4.128, 8.732, 6.106], [7.008, 7.414, 7.656], [8.808, 6.131, 6.132], [6.715, 4.896, 8.42], [2.352, 7.602, 7.702], [8.508, 0.853, 15.429], [8.712, 0.802, 5.48], [1.738, 6.91, 12.362], [2.51, 1.845, 7.791], [9.095, 0.909, 10.025], [7.069, 5.986, 12.288], [0.376, 2.903, 11.223], [8.604, 1.746, 24.446], [3.575, 6.999, 20.393], [8.69, 10.296, 20.296], [7.828, 3.87, 18.933], [4.695, 6.576, 18.637], [8.573, 3.496, 22.492], [1.288, 3.204, 19.591], [9.692, 1.572, 20.81], [0.919, 8.732, 24.52], [4.539, 8.883, 20.691], [9.743, 8.721, 20.94], [2.138, 5.498, 20.435], [4.728, 5.234, 22.976], [8.607, 8.738, 24.456], [8.571, 10.485, 22.5], [0.476, 2.375, 16.043], [5.848, 3.487, 22.68], [3.358, 1.738, 24.458], [8.576, 6.996, 22.49], [6.625, 8.725, 14.061], [0.603, 6.99, 22.691], [3.047, 3.623, 20.399], [7.035, 5.691, 20.712], [9.922, 5.291, 20.522], [3.359, 8.729, 24.446], [7.317, 6.987, 24.072], [4.28, 1.754, 20.86], [9.984, 5.242, 22.977], [6.844, 0.653, 20.263], [2.283, 7.536, 18.99], [7.312, 3.492, 24.072], [3.324, 6.967, 22.498], [8.487, 6.957, 20.396], [7.923, 8.378, 17.742], [9.984, 8.737, 22.989], [3.318, 10.491, 22.501], [3.319, 3.478, 22.492], [3.357, 5.225, 24.452], [9.984, 1.739, 22.984], [0.917, 1.74, 24.514], [0.914, 5.24, 24.51], [7.315, 10.489, 24.08], [8.04, 7.568, 14.588], [9.498, 2.149, 18.146], [0.596, 3.489, 22.694], [2.068, 10.485, 24.09], [6.168, 8.735, 24.504], [0.597, 10.487, 22.706], [9.765, 3.249, 19.773], [6.043, 4.976, 19.219], [6.163, 5.238, 24.502], [7.388, 6.349, 18.17], [8.604, 5.246, 24.443], [8.235, 4.721, 17.15], [5.822, 10.105, 15.241], [3.076, 1.177, 16.568], [6.302, 9.025, 16.841], [2.067, 6.981, 24.083], [0.751, 6.095, 19.0], [8.864, 10.187, 18.205], [4.727, 1.739, 22.982], [7.457, 8.604, 19.77], [6.165, 1.744, 24.505], [6.108, 3.766, 14.276], [1.995, 5.682, 17.315], [4.735, 8.733, 22.98], [4.54, 2.455, 17.106], [5.843, 10.488, 22.696], [0.791, 10.298, 17.053], [2.068, 3.485, 24.081], [5.849, 6.984, 22.681], [4.554, 5.181, 20.821], [9.727, 7.286, 18.726], [7.411, 2.41, 14.481], [8.437, 3.45, 15.639], [4.842, 10.064, 11.827], [0.878, 5.603, 13.135], [2.359, 10.161, 15.874], [7.525, 10.086, 11.505], [3.942, 9.942, 14.778], [5.083, 0.23, 20.106], [0.661, 5.19, 14.853], [6.021, 4.213, 17.023], [7.364, 5.928, 15.48], [4.472, 6.176, 15.775], [1.03, 10.16, 14.5], [9.012, 8.268, 16.066], [5.972, 1.631, 15.897], [4.784, 0.743, 18.395], [1.231, 4.061, 16.214], [5.814, 5.056, 15.456], [3.057, 3.645, 16.192], [4.369, 3.544, 18.865], [2.92, 8.498, 16.644], [3.479, 6.843, 17.189], [9.782, 0.902, 16.829], [10.285, 4.673, 17.65], [6.479, 0.81, 13.57]]}, "structure_after_r2SCAN": {"cell_angstrom": [10.5, 10.5, 30.0], "elements": "Si Si Si O Si O Si O O O O Si Si Si Si O O Si O Si Si O O Si O Si O O Si O O Si O Si O Si Si O Si Si Si O O O O O O O O Si O O O O Si O O O O O O O O O O O O O O O O O O Hf Hf O O O O O O O O O Hf O O O O O O O O Hf O O O Hf O Hf O O Hf O Hf Hf Hf O O O Hf O O Hf Hf O O Hf O O Hf Hf O O O Hf Hf O O Hf Hf O Hf O O O O Hf Hf O O Hf O O O Ta O O Al Ta O O Ta O O O O O O O O Ta Al O O O Ta Ta O O", "tags": "10111100011101110101110110100110100001000111000001010100100100000101011121111211211122212221211122121122112222222211222211212111121121211212122111111111111111111111111111", "positions_angstrom": [[3.057, 7.02, 11.399], [4.583, 10.281, 6.405], [5.669, 5.943, 11.367], [10.093, 0.271, 12.39], [6.22, 0.566, 12.154], [8.401, 3.871, 10.394], [7.96, 3.932, 8.791], [3.571, 0.845, 5.647], [2.392, 4.998, 7.909], [1.651, 1.861, 13.108], [5.887, 6.78, 9.99], [8.597, 6.397, 12.048], [2.43, 1.911, 6.164], [3.427, 9.956, 11.27], [4.774, 2.96, 10.753], [3.12, 0.55, 10.112], [4.439, 0.126, 8.008], [1.814, 3.087, 12.078], [9.932, 1.533, 7.664], [9.322, 3.605, 11.715], [9.125, 10.312, 11.185], [4.422, 6.554, 12.195], [4.771, 2.489, 9.186], [1.077, 0.36, 13.042], [5.404, 4.408, 10.993], [3.667, 1.329, 8.81], [3.039, 6.084, 10.055], [2.744, 3.464, 5.736], [8.448, 7.494, 6.962], [9.122, 7.481, 13.098], [2.175, 10.0, 12.267], [3.612, 7.319, 6.692], [1.951, 4.433, 12.872], [7.721, 10.218, 6.224], [0.664, 5.128, 6.043], [2.115, 6.365, 8.741], [6.062, 6.389, 8.431], [8.45, 2.972, 12.938], [2.249, 4.91, 6.284], [8.604, 1.15, 8.517], [9.87, 1.815, 6.06], [3.214, 2.91, 11.246], [9.845, 9.009, 10.524], [8.789, 6.707, 10.497], [9.361, 3.34, 5.722], [0.924, 1.578, 5.595], [7.606, 2.42, 8.332], [9.434, 7.773, 8.24], [8.337, 8.736, 5.922], [9.894, 7.598, 9.729], [4.711, 6.505, 7.57], [3.366, 8.46, 10.708], [7.852, 10.403, 7.836], [5.869, 1.94, 11.377], [9.651, 4.77, 6.466], [9.295, 4.494, 8.039], [0.742, 6.738, 9.55], [6.132, 10.405, 5.878], [3.072, 6.178, 5.636], [9.703, 5.163, 12.354], [4.128, 8.732, 6.106], [7.008, 7.414, 7.656], [8.808, 6.131, 6.132], [6.715, 4.896, 8.42], [2.352, 7.602, 7.702], [8.388, 1.261, 15.603], [8.712, 0.802, 5.48], [1.741, 7.013, 12.33], [2.51, 1.845, 7.791], [9.073, 0.944, 10.03], [7.036, 6.05, 12.284], [0.318, 3.082, 11.316], [8.442, 2.293, 24.642], [3.454, 7.522, 20.574], [8.566, 10.821, 20.461], [7.7, 4.378, 19.12], [4.6, 7.093, 18.822], [8.412, 4.044, 22.687], [1.131, 3.861, 19.727], [9.573, 2.094, 20.99], [0.758, 9.279, 24.715], [4.403, 9.407, 20.895], [9.613, 9.267, 21.133], [2.018, 6.038, 20.662], [4.566, 5.782, 23.172], [8.446, 9.286, 24.651], [8.409, 11.033, 22.695], [0.371, 2.842, 16.195], [5.686, 4.035, 22.875], [3.196, 2.286, 24.654], [8.415, 7.544, 22.686], [6.55, 9.07, 14.245], [0.442, 7.538, 22.886], [2.928, 4.169, 20.578], [6.888, 6.281, 20.842], [9.783, 5.8, 20.725], [3.198, 9.277, 24.642], [7.156, 7.535, 24.268], [4.164, 2.313, 21.052], [9.822, 5.79, 23.173], [6.727, 1.172, 20.456], [2.178, 7.987, 19.133], [7.151, 4.039, 24.268], [3.163, 7.515, 22.694], [8.405, 7.492, 20.595], [7.859, 8.841, 17.883], [9.822, 9.285, 23.185], [3.157, 11.038, 22.697], [3.158, 4.026, 22.688], [3.196, 5.773, 24.648], [9.823, 2.287, 23.18], [0.755, 2.288, 24.71], [0.753, 5.788, 24.706], [7.154, 11.037, 24.276], [7.977, 7.91, 14.697], [9.37, 2.677, 18.308], [0.434, 4.037, 22.889], [1.907, 11.033, 24.285], [6.007, 9.283, 24.699], [0.436, 11.035, 22.902], [9.607, 3.763, 19.959], [5.936, 5.495, 19.382], [6.001, 5.786, 24.697], [7.291, 6.811, 18.242], [8.443, 5.794, 24.638], [8.108, 5.141, 17.281], [5.762, 10.509, 15.388], [2.99, 1.588, 16.75], [6.216, 9.503, 17.032], [1.906, 7.529, 24.278], [0.649, 6.531, 19.17], [8.791, 10.676, 18.371], [4.566, 2.287, 23.178], [7.372, 9.102, 19.905], [6.004, 2.292, 24.701], [5.994, 4.151, 14.396], [1.913, 6.106, 17.489], [4.574, 9.281, 23.175], [4.434, 2.883, 17.285], [5.681, 11.036, 22.891], [0.657, 10.778, 17.107], [1.906, 4.033, 24.276], [5.688, 7.532, 22.877], [4.423, 5.697, 21.002], [9.651, 7.761, 18.927], [7.296, 2.801, 14.602], [8.317, 3.855, 15.747], [4.882, 10.169, 11.967], [0.906, 5.741, 13.163], [2.281, 10.576, 15.999], [7.561, 10.245, 11.667], [3.879, 10.384, 14.929], [4.958, 0.756, 20.348], [0.672, 5.56, 14.905], [5.922, 4.612, 17.165], [7.238, 6.304, 15.578], [4.363, 6.572, 15.967], [1.026, 10.366, 14.564], [8.921, 8.595, 16.201], [5.85, 2.045, 16.002], [4.675, 1.239, 18.624], [1.147, 4.517, 16.362], [5.684, 5.438, 15.591], [2.96, 4.061, 16.353], [4.213, 4.055, 19.015], [2.802, 8.923, 16.777], [3.383, 7.288, 17.369], [9.663, 1.399, 16.993], [10.15, 5.192, 17.73], [6.454, 1.118, 13.672]]}, "run_times": ["melt and quench of 2 cells with the learned potential PET-MAD, 64 runs (170 atoms): 2,696 to 5,265 s each on 4 vCPUs (AMD EPYC, Intel Xeon).", "r²SCAN relaxation, 128 runs (170 atoms): 122 to 1,030 s each on 16 vCPUs (AMD EPYC, Intel Xeon).", "HSE06 single point, 4 runs (170 atoms): 577 to 1,175 s each on 16 vCPUs (Intel Xeon)."]}